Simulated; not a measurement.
{"formula": "RbU3O9", "space_group": "Cmmm", "property": "magnetic ground state among collinear orders", "method": {"name": "r²SCAN+U (U = 1 eV on uranium)", "program": "dft", "known_error": "On oxides and halides of Ce and uranium we have tested it on only two measured magnets, which are too few to give its error."}, "notes": ["The moments are spins alone, and a site's is that within a sphere whose radius is about 0.4 of its atom's shortest bond.", "A label such as U1 counts that element's sites, in the structure's order.", "The values with spin–orbit coupling rest on a further run, with no atom moved and the spins started along c. All the others leave it out. A small change in an actinide's spin doesn't show that the coupling matters little.", "The moments on uranium are the spins alone, without the orbital moment, which opposes the spin and is usually as large or larger. The real moments on uranium, and their order, may be quite different, or they may vanish.", "In our tests on UO₂, CeO₂ and CeF₃, the gap in r²SCAN+U was about 1 to 3 eV too narrow (against the measured gaps in Chen and Kaltsoyannis, J. Phys. Chem. C 126, 11426, 2022; Lukens et al., Chemical Science, 2023; and Itoh et al., Journal of Luminescence, 2009).", "With spin–orbit coupling a gap in r²SCAN+U is usually too narrow, so it needn't be nearer the real one than the gap without.", "With a U, an order of the f orbitals can distort a crystal far more than it really does."], "caution": "Some of these results are doubtful; see the notes after them.", "structure": {"cell": {"a": 8.109, "b": 13.84, "c": 4.172}, "sites": [["Rb", "2a", 0, 0, 0], ["U", "2c", 0.5, 0, 0.5], ["U", "4f", 0.25, 0.25, 0.5], ["O", "2b", 0.5, 0, 0], ["O", "4e", 0.25, 0.25, 0], ["O", "4j", 0, 0.21, 0.5], ["O", "8q", 0.1978, 0.3936, 0.5]], "relaxed_in": "r²SCAN+U (U = 1 eV on uranium)", "starting_structure": "a calculated one from the Alexandria database"}, "values": {"magnetic_order": "antiferromagnetic", "kind_of_order_is_decided_in_this_method": true, "net_moment_μB_per_formula_unit": 0.0, "site_moments_μB": {"U1": [0.9, -0.9]}, "with_spin_orbit": {"sizes_of_spin_moments_μB": {"U": {"from": 0.01, "to": 0.83}}}, "without_it_on_the_same_k_points": {"sizes_of_spin_moments_μB": {"U": {"from": 0.01, "to": 0.9}}}, "list_of_orders": [{"order": "the ground state's order (spins opposed in all of the U1–U1 pairs at 4.17 Å and none at 8.02 Å)", "energy_meV_per_magnetic_atom": -8.1}, {"order": "spins opposed in all of the U1–U1 pairs at 4.17 Å and half at 8.02 Å", "energy_meV_per_magnetic_atom": -8.0}, {"order": "spins opposed in all of the U1–U1 pairs at 4.17 Å and all at 8.02 Å", "energy_meV_per_magnetic_atom": -7.9}, {"order": "parallel spins", "energy_meV_per_magnetic_atom": 0}]}, "ground_state": {"method": "r²SCAN+U", "program": "dft", "energy_above_hull_meV_per_atom": 20}, "notes_on_the_results": {"notes": ["By their coarse meshes of k-points, the list's energies can be several meV off.", "The crystal's relaxation began in space group P6/mmm with 13 atoms in the primitive cell, and didn't keep that symmetry.", "Spins are opposed in all of the U1–U1 pairs at 4.17 Å. The spins form alternating (001) layers, 4.2 Å apart. The pairs that O bridges at over 140° are U–O–U at 4.17 Å (180°), all opposed.", "This is the lowest state found from seven collinear starts. The list's distances and energies, per magnetic atom, are from rougher runs with fewer k-points, on the structure relaxed from parallel spins. With the full k-points, and relaxed only where that promised a gain, this state lies 8.1 meV per magnetic atom below parallel spins. Relaxing this order promised next to no gain, so its structure is the one to which the parallel start relaxed. The list leaves out further states, from +0.1 up. The atoms that count as magnetic here are 1/3 of the U.", "The electrons with a U may settle in several states, and this is the lowest that a search found in this cell. The orbitals with a U have less symmetry than the starting structure, and the atoms were free to follow. A run that starts from free atoms' orbitals, with high parallel spins, ends instead in a metal with moments of 0.3 μB. That lies 7 meV per atom above the lowest state that a search of the orbitals finds, with both on a starting guess that a learned potential had relaxed and DFT hadn't."]}}